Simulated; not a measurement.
{"formula": "Ca2Pt6GaB", "space_group": "R-3m", "property": "optical response and colour of a metal", "method": {"name": "r²SCAN", "program": "dft", "known_error": "In our tests on 21 metals, its reflectance near 633 nm missed the measured one by 4 percentage points in the median, but by 19 to 28 in copper, TiN and AuAl₂, and in an earlier test by 38 in VN."}, "notes": ["The spectrum is that of independent particles, without local fields or spin–orbit coupling. The free electrons' damping isn't calculated, but taken as 0.1 eV. The transitions between bands are smeared by 0.1 eV, and their lifetimes, which would smooth peaks and dips, are left out.", "A reflectance is a flat surface's at normal incidence, and the colour is that of its mirror reflection in daylight. They and ε are means over polarisations. The film is free-standing and has that mean ε, and the sunlight is AM1.5G. The sphere is far smaller than the wavelength, and a value for a range is a mean over photon energy. The dip is the lowest clear local minimum from 390 to 750 nm, and its place is only rough.", "The lowest plasmon is taken as the first energy at which ε₁ rises through zero with an ε₂ under 2, or under 5 if that zero is sharp."], "structure": {"cell": {"a": 5.621, "c": 19.376}, "sites": [["Ca", "6c", 0, 0, 0.2903], ["Pt", "18h", 0.1601, 0.8399, 0.103], ["Ga", "3a", 0, 0, 0], ["B", "3b", 0, 0, 0.5]], "relaxed_in": "r²SCAN", "starting_structure": "a calculated one from the Alexandria database"}, "values": {"unscreened_plasma_energy_of_free_electrons_eV": 4.17, "least_unscreened_plasma_energy_over_polarisations_eV": 4.08, "polarisation_of_plasmon_and_onset": "none, as they are those of the mean ε", "lowest_plasmon_eV": null, "interband_onset_eV": null, "reflectance_percent": {"450 nm": 55, "550 nm": 53, "633 nm": 55, "650 nm": 54}, "permittivity_at_633_nm": {"ε1": 0.51, "ε2": 20}, "dip_in_reflectance": {"wavelength_nm": 570, "reflectance_percent": 52}, "interband_ε2": {"0.5 eV": 27, "0.75 eV": 22, "1 eV": 19, "1.25 eV": 24, "1.5 eV": 28, "2 eV": 19, "3 eV": 12, "5 eV": 5.6}, "colour_CIELAB": {"L*": 79, "a*": -1, "b*": -1, "C*": 1}, "sunlight_absorbed_by_an_opaque_piece_percent": 44, "daylight_through_a_10_nm_film_percent": 23, "width_of_hyperbolic_range_eV": 0.0, "absorption_of_a_small_sphere_in_water_um2_per_um3": {"400 to 700 nm": 16, "700 to 1350 nm": 5.4}, "mean_interband_ε2_from_800_to_2500_nm": 24}, "ground_state": {"method": "r²SCAN", "program": "dft", "energy_above_hull_meV_per_atom": 45, "magnetic_order": "none"}, "notes_on_the_results": {"notes": ["The free electrons' plasma energy is 4.17 eV (4.1 across c and 4.3 along c). The mean ε₁ first rises through zero at 0.92 eV, but with an ε₂ of 21 that is too damped to count as a plasmon. The mean ε has no plasmon up to 24 eV.", "Up to 8 eV, the mean ε₂ of the transitions between bands has a local peak of 28 at 1.4 eV. It is already over 1 at 0.3 eV, the lowest energy that is looked at, so no onset is given.", "At 633 nm, by axis, ε is −4.1 + 21i across c and 9.8 + 18i along c. Depending on the polarisation, it reflects 59% across c and 47% along c, a contrast of 12 points.", "The absorption of a small sphere of it in water has no strong, clear peak between 0.5 and 5 eV, but rises to 67 μm² per μm³ by 5 eV. The sphere's plasmon needs ε₁ near −3.5 and a small ε₂.", "From 1.55 eV to 2.51 eV, ε₁ is negative for one polarisation and positive for another, and that is the widest of several such stretches. But to count as hyperbolic it has to be larger in size than ε₂ in both, and no such range is 0.05 eV wide. Within that stretch it comes nearest at 2.00 eV, where ε is −4.1 + 20i across c and 9.9 + 19i along c."]}, "run_times": {"this_property": ["r²SCAN single point with independent-particle optics (10 atoms, 432 k-points, 166 bands, k·p interpolation between the k-points): 1.9 min on 4 vCPUs (AMD EPYC)."]}}